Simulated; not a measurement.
{"formula": "Fr4HgP2", "space_group": "R-3m", "property": "spin–orbit splittings at the band edges", "method": {"name": "r²SCAN with spin–orbit coupling", "program": "dft", "known_error": "In our tests on 11 semiconductors with no atom heavier than tellurium, r²SCAN's split-off energies were typically 5% under the measured ones (in Carrier and Wei, arXiv:cond-mat/0403409), while its gaps are usually too narrow, and its spin splittings have had only one test against measurement (Sakano et al., arXiv:1205.3005)."}, "notes": ["The bands, and so the gap, were made self-consistent with spin–orbit coupling, with no atom moved.", "The crystal has an inversion, which with time reversal keeps every level twofold, so no band's spins are split.", "Coordinates of k are in the reciprocal axes of the conventional cell.", "The remaining notes are on the crystal's structure and ground state.", "Nearly all the compounds of Fr from which the hull is built are copies of like elements' compounds, so a missing competing phase is likelier than usual.", "Without spin–orbit coupling, a narrow gap in r²SCAN+rVV10 of a compound of Sb, Te, Hg or Tl can be too wide as well as too narrow."], "structure": {"cell": {"a": 6.241, "c": 28.419}, "sites": [["Fr", "6c", 0, 0, 0.2084], ["Fr", "6c", 0, 0, 0.3797], ["Hg", "3a", 0, 0, 0], ["P", "6c", 0, 0, 0.0842]], "relaxed_in": "r²SCAN+rVV10", "starting_structure": "a guess, made by putting other elements into another crystal's structure, with its cell estimated from like compounds, by learned potentials and a fit to DFT's volumes"}, "values": {"r²SCAN_gap_without_the_coupling_eV": 0.66, "r²SCAN_gap_with_the_coupling_eV": 0.67, "valence_top_at": "zone-boundary point k = (0.5, 0, 0.5)", "conduction_bottom_at": "Γ", "valence_spin_splitting_meV": 0, "valence_spin_splitting_coefficient_α_eV_Å": 0, "conduction_spin_splitting_meV": 0, "conduction_spin_splitting_coefficient_α_eV_Å": 0}, "ground_state": {"method": "r²SCAN+rVV10", "program": "dft", "energy_above_hull_meV_per_atom": 0, "magnetic_order": "none"}, "notes_on_the_results": {"notes": ["Without the coupling, neither edge is a threefold level that lies clear of the other bands, so no split-off energy is given."]}, "run_times": {"this_property": ["r²SCAN single point, 2 runs (7 atoms): 18 s (32 k-points) and 35 s (196 k-points) on 4 vCPUs (Intel Xeon).", "r²SCAN single point with band energies, 2 runs (7 atoms, 108 k-points): 30 s (bands at 9 k-points) and 46 s (bands at 49 k-points) on 4 vCPUs (Intel Xeon).", "r²SCAN+SOC single point with band energies (7 atoms, 49 k-points, with a search for the band edges over many further k-points): 55 s on 16 vCPUs (AMD EPYC).", "Together these used 23 vCPU-minutes."]}}